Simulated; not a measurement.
{"formula": "Cs8Ag2HgO", "space_group": "P-1", "property": "magnetic ground state among collinear orders", "method": {"name": "r²SCAN", "program": "dft", "known_error": "On metals with no moment on V to Ni or in an f shell in our tests, it told rightly whether a magnet has a net moment or is an antiferromagnet in 4 of 7, gave moments to 7 of 18 that have no magnetic order, and made weak magnets' moments several times too large. Its competing phases and elements may have used any of our builds. Put on one zero, their energies agreed within 0.13 meV per atom in nine of ten, but about one magnetic run in fifty ended in another state."}, "notes": ["The moments are spins alone, and a site's is that within a sphere whose radius is about 0.4 of its atom's shortest bond.", "The values with spin–orbit coupling rest on a further run, with no atom moved and the spins started along c. All the others leave it out.", "r²SCAN can give a metal moments that are too large, or that the real one lacks, and can choose the wrong order."], "caution": "Some of these results are doubtful; see the notes after them.", "structure": {"cell": {"a": 8.154, "b": 8.785, "c": 9.752, "alpha": 91.48, "beta": 98.61, "gamma": 95.89}, "sites": [["Cs", "2i", 0.1506, 0.7329, 0.423], ["Cs", "2i", 0.2175, 0.1923, 0.3371], ["Cs", "2i", 0.2566, 0.0769, 0.7293], ["Cs", "2i", 0.2873, 0.6248, 0.9842], ["Ag", "2i", 0.4442, 0.4722, 0.6283], ["Hg", "1a", 0, 0, 0], ["O", "1b", 0, 0, 0.5]], "relaxed_in": "r²SCAN", "starting_structure": "a calculated one from the Alexandria database"}, "values": {"magnetic_order": "antiferromagnetic", "kind_of_order_is_decided_in_this_method": true, "net_moment_μB_per_formula_unit": 0.0, "site_moments_μB": {"Hg": [0.17, -0.17]}, "with_spin_orbit": {"sizes_of_spin_moments_μB": {"Hg": 0.17}}, "without_it_on_the_same_k_points": {"sizes_of_spin_moments_μB": {"Hg": 0.0}}, "list_of_orders": [{"order": "the ground state's order (spins opposed in all of the Hg–Hg pairs at 8.15 Å, none at 8.73 Å and all at 9.75 Å)", "energy_meV_per_magnetic_atom": -21}, {"order": "spins opposed in all of the Hg–Hg pairs at 8.15 Å, all at 8.73 Å and all at 9.75 Å", "energy_meV_per_magnetic_atom": -17.8}, {"order": "spins opposed in all of the Hg–Hg pairs at 8.15 Å, all at 8.73 Å and none at 9.75 Å", "energy_meV_per_magnetic_atom": -11.9}, {"order": "spins opposed in all of the Hg–Hg pairs at 8.15 Å, none at 8.73 Å and none at 9.75 Å", "energy_meV_per_magnetic_atom": -1.7}, {"order": "parallel spins", "energy_meV_per_magnetic_atom": 0}]}, "ground_state": {"method": "r²SCAN", "program": "dft", "energy_above_hull_meV_per_atom": 75}, "notes_on_the_results": {"notes": ["By their coarse meshes of k-points, the list's energies can be several meV off.", "Spins are opposed in all of the Hg–Hg pairs at 8.15 Å and in none at 8.78 Å. The spins form alternating (1 0 −1) layers, 6.7 Å apart.", "This is the lowest state found from nine collinear starts. The list's distances and energies, per Hg, are from rougher runs with fewer k-points, on the structure relaxed from parallel spins. With the two compared states relaxed and with the full k-points, this state lies 28 meV per Hg below parallel spins. The list leaves out further states, from −1.2 up.", "Spin–orbit coupling takes the ground state's density of states at the Fermi level from 0.27 to 0.07 per eV per atom."]}}